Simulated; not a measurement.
{"formula": "CsH", "space_group": "Cmcm", "property": "orbital make-up of the electronic states", "method": {"name": "r²SCAN+rVV10, with Löwdin's projections of the states", "program": "our DFT code", "known_error": "In our tests on 61 crystals, our DFT code and VASP agreed within 0.05 eV on a centre and 1 point on a share nine times in ten, but another choice of orbitals often changes a share by 10 to 60% of itself, and typically moves a centre by 0.1 eV, or by 0.3 for an early metal's d and 0.7 for a metal's p."}, "notes": ["Our DFT code projects the states on free atoms' orbitals, made orthogonal by Löwdin's method, and our own script averages over energy, so counts and shares are approximate.", "A shell's centre is the mean energy of the middle 80% of its filled states, over all its element's atoms, and its marks are the means around their 10% and 90% points. Its count includes its share of the bonds, so a formally empty shell has one too.", "Energies are from the valence-band top, and states are counted down to −12 eV, or −17 for Cs 5p. A shell may have gaps between its marks, so its centre is a mean and needn't be a level. Weight in a distant band can pull a mark far out, and the centre too.", "The shares of the highest filled and the lowest empty state are means over any states that are degenerate with them. Those within 0.3 eV can differ, since a flatter band nearby can outweigh that state.", "The empty d shell of Cs isn't projected on, so the other atoms' shares take in part of that weight.", "These states are calculated without spin–orbit coupling, which would split Cs 5p.", "The remaining notes are on the crystal's structure and ground state.", "The gap in r²SCAN+rVV10 is typically 20 to 30% too narrow, by our tests."], "caution": "Some of these results are doubtful; see the notes after them.", "values": {"filled_shells": {"Cs 5p": {"electrons_per_atom": 6.0, "centre_eV": -8.47, "lower_mark_eV": -9.1, "upper_mark_eV": -7.9}, "H 1s": {"electrons_per_atom": 1.6, "centre_eV": -0.61, "lower_mark_eV": -1.1, "upper_mark_eV": -0.3}}, "shares_within_0.3_eV_of_the_valence_band_top_percent": {"H 1s": 87, "the rest": 13}, "shares_within_0.3_eV_of_the_conduction_band_bottom_percent": {"H 1s": 2, "the rest": 98}, "shares_of_the_highest_filled_state_percent": {"H 1s": 91, "the rest": 9}, "shares_of_the_lowest_empty_state_percent": {"H 1s": 2, "the rest": 98}}, "structure": {"cell": {"a": 3.911, "b": 11.507, "c": 5.014}, "sites": [["Cs", "4c", 0, 0.1208, 0.25], ["H", "4c", 0, 0.3891, 0.25]], "relaxed_in": "r²SCAN+rVV10", "starting_structure": "a calculated one from the Materials Cloud three-dimensional crystals database, as copied in the data set Massive Atomic Diversity"}, "ground_state": {"method": "r²SCAN+rVV10", "program": "our DFT code", "energy_above_hull_meV_per_atom": 16, "magnetic_order": "none"}, "notes_on_the_results": {"notes": ["The highest energy at which Cs 5p holds most of the states is −7.74 eV, and the next band begins 6.00 eV above that.", "The rest of the states lies in shells that aren't named, such as most elements' outer s, or in no orbital, as between the atoms. At the conduction-band bottom it is so large that the named shells are a poor description. Most metals' empty p shells aren't projected on, so their neighbours' counts and shares take in part of that weight.", "The remaining notes are on the crystal's structure and ground state.", "The crystal lies 16 meV per atom above another structure of this formula, one from the Materials Project in space group Pm-3m.", "Another structure of this formula, a measured one (COD 9008622) in space group Fm-3m, lies 9 meV per atom below the crystal."]}, "run_times": {"this_property": ["Our DFT code, r²SCAN+rVV10 single point with density of states (4 atoms, 245 k-points, 2,475-point k-mesh for the density of states): 8 s on 16 vCPUs (AMD EPYC)."]}}